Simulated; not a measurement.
{"formula": "BaSrHgSn", "space_group": "F-43m", "property": "refractive index and optical absorption", "method": {"name": "r²SCAN with spin–orbit coupling, by independent particles, with the shift that would give HSE06's gap without the coupling, and without excitons, local fields or phonons", "program": "dft", "known_error": "In our tests it missed 15 measured gaps of compounds of Tl, Pb or Bi by 0.4 eV on average, mostly too low, and eight refractive indices were 4% too high."}, "notes": ["Each transition is smeared by 0.1 eV, which limits how well an onset is placed.", "The remaining notes are on the crystal's structure and ground state.", "The ground state's two gaps alone don't show whether spin–orbit coupling has inverted the bands.", "With spin–orbit coupling a gap in r²SCAN is usually too narrow, unless the bands are inverted, so it needn't be nearer the real one than the gap without."], "caution": "Some of these results are doubtful; see the notes after them.", "values": {"refractive_index_at_long_wavelengths": 6.71, "electronic_permittivity": 45.0, "refractive_index_at_589_nm": 2.66, "abbe_number": null, "onset_of_direct_absorption_at_1_per_μm_eV": 0.33, "onset_above_band_gap_eV": 0.1, "onset_of_direct_absorption_at_10_per_μm_eV": 0.64, "direct_absorption_at_589_nm_per_μm": 64, "efficiency_of_an_ideal_solar_cell_0.5_μm_thick_by_direct_absorption_percent": 2.4}, "structure": {"cell": {"a": 8.257}, "sites": [["Ba", "4a", 0, 0, 0], ["Sr", "4b", 0.5, 0.5, 0.5], ["Hg", "4c", 0.25, 0.25, 0.25], ["Sn", "4d", 0.75, 0.75, 0.75]], "relaxed_in": "r²SCAN", "starting_structure": "a calculated one from the Alexandria database"}, "ground_state": {"method": "r²SCAN", "program": "dft", "energy_above_hull_meV_per_atom": 6, "magnetic_order": "none"}, "notes_on_the_results": {"notes": ["Every transition is moved up by 0.13 eV, which without the coupling would make the least direct gap 0.70 eV, as in HSE06. The coupling narrows r²SCAN's least direct gap by 0.38 eV, to 0.19 eV, which the shift makes 0.32 eV. It narrows r²SCAN's band gap by 0.16 eV, and the same change turns the 0.39 eV in HSE06 into 0.23 eV.", "Up to 7 eV, the mean ε₂, smoothed by 0.1 eV, has peaks of 62 at 0.9 eV and 5.2 at 5.1 eV.", "Light of 589 nm lies above the direct gap, so the index there is the real part of a complex one, which we haven't tested and which can change fast with the wavelength. The index doesn't rise from 656 nm to 486, where it is 2.62 and 1.76, so it has no Abbe number.", "Sunlight (AM1.5G) offers 69.0 mA/cm² above the band gap of 0.23 eV, of which a film 500 nm thick on a mirror, with no reflection at its front, absorbs 68.1 by direct transitions. With only the radiative loss of a perfect absorber with that gap, a film's efficiency would be 2.4%.", "Without the coupling, by the same functional and shift, absorption would reach 1 per μm at 0.70 eV, which is 0.31 eV above its band gap of 0.39 eV; at 589 nm the absorption would be 64 per μm and the index 2.74; a film's efficiency would be 8.2%.", "The onsets share the error of HSE06's gap. In our tests on 27 semiconductors to which it gave under 1 eV, HSE06 missed the measured gap by 0.2 eV on average.", "The remaining notes are on the crystal's structure and ground state.", "In r²SCAN, a gap as narrow as this crystal's is often half the real one, or less."]}, "run_times": {"this_property": ["r²SCAN single point, 2 runs (4 atoms): 4 s (4×4×4 k-mesh) and 5 s (7×7×7 k-mesh) on 4 vCPUs (AMD EPYC).", "HSE06 single point with band energies (4 atoms, 5×5×5 k-mesh, bands at 4 k-points): 21 s on 16 vCPUs (Intel Xeon).", "r²SCAN+SOC single point with band energies (4 atoms, 5×5×5 k-mesh, with a search for the band edges over many further k-points): 8 s on 16 vCPUs (Intel Xeon).", "r²SCAN+SOC ground state and band symmetries (4 atoms, 6×6×6 k-mesh): 7 s on 16 vCPUs (AMD EPYC).", "r²SCAN+SOC single point with independent-particle optics (4 atoms, 6×6×6 k-mesh, 30×30×30 k-mesh for the optics, 124 bands): 92 s on 16 vCPUs (AMD EPYC).", "r²SCAN single point with independent-particle optics (4 atoms, 6×6×6 k-mesh, 30×30×30 k-mesh for the optics, 62 bands): 44 s on 16 vCPUs (Intel Xeon).", "r²SCAN single point with independent-particle optics (4 atoms, 6×6×6 k-mesh, 62 bands, k·p interpolation between the k-points): 16 s on 4 vCPUs (AMD EPYC).", "Together these used 48 vCPU-minutes."]}}